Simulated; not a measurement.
{"formula": "TlAlTe2", "space_group": "C2/m", "property": "effective masses", "method": {"name": "r²SCAN+rVV10 without spin–orbit coupling or phonons, as the bare bands' conductivity masses, averaged over each edge's carriers at 300 K", "program": "The DFT code and BoltzTraP2 26.3.1", "known_error": "Without spin–orbit coupling, masses in compounds of Tl, Pb, Bi, Po or At can be far off, and in our tests on two lead chalcogenides were about four times the measured ones or more."}, "notes": ["A carrier's mass is the harmonic mean over directions.", "The distance to the next band is the least at one k-point, among the states within 0.1 eV of the edge.", "Spin–orbit coupling on its heavy atoms can change the masses markedly.", "Coordinates of k are in the reciprocal axes of the conventional cell.", "The remaining notes are on the crystal's structure and ground state.", "Without spin–orbit coupling, a narrow gap in r²SCAN+rVV10 of a compound of Sb, Te, Hg or Tl can be too wide as well as too narrow.", "With spin–orbit coupling a gap in r²SCAN+rVV10 is usually too narrow, so it needn't be nearer the real one than the gap without."], "caution": "The crystal's structure or ground state is in some doubt; see the notes after the results.", "values": {"electron_mass_mₑ": 0.24, "electron_masses_by_direction_mₑ": {"along b": 0.21, "along [10−1]": 0.23, "at 7° from [101]": 0.32}, "electron_density_of_states_mass_mₑ": 0.38, "effective_density_of_conduction_states_at_300_K_per_cm3": 5.8e+18, "conduction_bottom_at": "near k = (0.06, 1, 0.2)", "distance_to_the_next_conduction_band_eV": 0.78, "hole_mass_mₑ": 0.75, "hole_masses_by_direction_mₑ": {"at 4° from [101]": 0.55, "along b": 0.57, "at 9° from [10−1]": 2.3}, "hole_density_of_states_mass_mₑ": 0.89, "effective_density_of_valence_states_at_300_K_per_cm3": 2.1e+19, "valence_top_at": "zone-boundary point k = (0, 1, 0.5)", "distance_to_the_next_valence_band_eV": 0.49}, "structure": {"cell": {"a": 7.231, "b": 12.445, "c": 6.649, "beta": 120.63}, "sites": [["Tl", "4g", 0, 0.2165, 0], ["Al", "4i", 0.4855, 0, 0.7362], ["Te", "4h", 0, 0.3341, 0.5], ["Te", "4i", 0.176, 0, 0.8354]], "relaxed_in": "r²SCAN+rVV10", "starting_structure": "a calculated one from the Alexandria database"}, "ground_state": {"method": "r²SCAN+rVV10", "program": "dft", "energy_above_hull_meV_per_atom": 32, "magnetic_order": "none"}, "notes_on_the_results": {"notes": ["The remaining notes are on the crystal's structure and ground state.", "The crystal lies 32 meV per atom above another structure of this formula, one built by analogy with a form of TlGaTe₂, in space group I4/mcm."]}, "run_times": {"this_property": ["r²SCAN+rVV10 single point with band energies, 5 runs (8 atoms, 40 k-points): from 8 s (bands at 76 k-points) to 71 s (bands at 320 k-points) on 16 vCPUs (Intel Xeon), summing to 2.0 min.", "BoltzTraP2, band interpolation and Boltzmann transport (8 atoms, 2 bands, 561 irreducible k-points): 7 s on 4 vCPUs (AMD EPYC).", "Together these used 33 vCPU-minutes."]}}